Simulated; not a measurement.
{"material": "amorphous SiO₂/largely crystalline HfO₂ with an oxide layer of 50% Rb and 50% Ta", "family": "dipole layers between amorphous silica and largely crystalline hafnia", "design": {"dopant": "Rb", "codopant": "Ta", "share": 50}, "added_cations_1e14_per_cm2": {"Rb": 3.63, "Ta": 3.63}, "method": "Learned potentials made this structure. NEP89 quenched the two films, and PET-MAD relaxed them, and then, with every mass set to 25 u, melted the middle of the stack at 5000 K, held it at 3200 K for 4.5 ps, cooled it to 1400 K in 9 ps and then to 100 K, and relaxed it. r²SCAN at 500 eV (PAW, Γ point, dipole correction) then relaxed it for up to 12 steps, towards 0.12 eV/Å. Atoms tagged 0 stayed where the potentials put them, and those tagged 2 moved as one body. The undoped stacks' and crystalline oxides' values were calculated beforehand in the DFT code, with the same PAW files. A threshold shift is the vacuum step of a blank, which is the same stack with a layer of HfO₂, less this stack's.", "check_against_measurements": "This method missed its check: for six elements, differences between mean shifts were 0.32 V off, where 0.25 was allowed and predicting no change gives 0.44. That supports a large change's direction, and not its size. The other quantities are unchecked. No measured shift was compared for Rb.", "limits": "There is no silicon channel, gate metal or fixed charge, and the layer was put at the interface by hand. The potentials have no explicit long-range electrostatics. PET-MAD's energies favour large dipoles more than r²SCAN's do, so it probably exaggerates differences between layers. The slab's free faces can set its gap. The melt's height is fixed by an assumed volume for each oxide, which the added thickness mostly repeats.", "note": "This is one small glass. Its step scatters from glass to glass by 0.6 to 1.2 V, depending on the layer, so only the mean of many is a prediction. A state's shares are as the DFT code divides it among the atoms, and another division would give other shares.", "zero_of_the_shifts": "The blank only adds HfO₂ to HfO₂, which should shift nothing, yet its vacuum step lies 0.26 ± 0.05 V from that of the stack with no layer, for an unknown cause. So the zero of these shifts is unsure by about that much, and those from the blank were mostly more negative than the measured ones.", "threshold_shift_of_all_cells_V": {"mean": -1.18, "standard_error": 0.084, "cells": 128, "mean_from_the_stack_with_no_layer": -0.916}, "r2SCAN": {"vacuum_step_hafnia_less_silica_eV": 1.472, "slab_gap_eV": 2.553, "highest_filled_state_shares": {"Si": 0.0, "O": 0.96, "Hf": 0.04, "Ta": 0.0, "Rb": 0.0}, "lowest_empty_state_shares": {"Si": 0.3, "O": 0.7, "Hf": 0.0, "Ta": 0.0, "Rb": 0.0}, "threshold_shift_V": -3.494, "largest_force_left_eV_per_angstrom": 0.058, "dopants": {"Rb": {"effective_coordination_number": 4.54, "oxygen_bond_angstrom": 2.891, "share_of_its_oxygens_on_Si": 0.13, "share_of_its_oxygens_on_Hf": 0.53}, "Ta": {"effective_coordination_number": 4.04, "oxygen_bond_angstrom": 1.885, "share_of_its_oxygens_on_Si": 0.0, "share_of_its_oxygens_on_Hf": 0.69}}, "Si_O_Si_bridges": 48, "oxygens_on_one_Si": 0, "O_O_bonds": 0}, "structure_from_the_learned_potentials": {"cell_angstrom": [10.5, 10.5, 30.0], "elements": "Si O Si O Si O Si Si O O O Si O Si O O O Si O O O O Si O Si O O O O Si O O O O O O Si Si Si Si Si O O O O O Si O O O O O O O O O Si O O O Si Si O O O Si O Si O O Si Si O O Hf Hf O O Hf O Hf O O O O Hf Hf O Hf O Hf O O Hf O O O O O Hf O Hf O O O O Hf O O O O Hf O O Hf O O Hf Hf O O Hf O Hf Hf O Hf O O O Hf O O O Hf O O O O O O Hf Hf O O O O Ta O Rb Rb Ta O O O O O O O Rb Ta Rb Ta O", "tags": "01010000111111011111110110011001001011101000011110000010000101001101001012122112212112211222111221112121111122121111221112221212122122122212122211111111111111111111", "positions_angstrom": [[3.743, 9.258, 7.439], [3.489, 1.805, 10.771], [0.996, 9.025, 6.597], [1.634, 3.064, 12.039], [5.669, 6.847, 7.605], [3.729, 0.395, 7.652], [1.188, 6.043, 6.278], [9.689, 3.949, 6.046], [8.419, 9.317, 12.857], [2.069, 8.36, 12.575], [8.502, 4.112, 12.734], [8.717, 1.291, 9.49], [1.183, 7.506, 10.261], [1.532, 4.352, 10.996], [6.398, 7.084, 9.03], [7.767, 6.747, 13.127], [4.893, 4.007, 10.988], [7.395, 5.305, 12.535], [0.17, 4.58, 10.148], [8.998, 0.1, 10.58], [6.0, 4.768, 13.194], [3.363, 1.97, 16.405], [3.985, 4.706, 6.399], [8.856, 1.475, 12.853], [2.902, 2.041, 12.256], [5.349, 4.508, 5.473], [6.988, 3.467, 7.307], [8.646, 2.607, 10.473], [2.622, 0.556, 12.852], [10.188, 5.199, 8.712], [9.614, 4.097, 7.674], [0.243, 10.243, 12.614], [8.946, 6.193, 8.997], [3.477, 3.138, 6.638], [1.752, 5.662, 11.957], [4.702, 2.614, 8.719], [5.353, 3.48, 12.44], [8.655, 7.816, 12.309], [3.948, 3.159, 9.994], [4.295, 1.884, 7.335], [8.172, 2.685, 12.026], [2.595, 9.152, 6.29], [4.532, 5.652, 7.65], [8.241, 4.316, 5.341], [0.747, 9.041, 8.208], [2.641, 4.104, 9.824], [1.187, 7.166, 11.843], [8.186, 7.865, 10.773], [10.198, 7.32, 12.472], [8.18, 1.117, 6.303], [0.695, 7.567, 5.931], [9.844, 1.242, 8.312], [0.072, 10.287, 6.109], [0.232, 5.026, 5.46], [1.785, 10.007, 10.522], [2.716, 5.594, 5.874], [6.854, 4.629, 6.156], [5.634, 1.477, 6.522], [7.288, 1.22, 8.714], [6.571, 2.418, 12.225], [9.772, 1.103, 6.661], [9.227, 0.056, 12.191], [5.046, 8.304, 7.102], [3.22, 8.6, 8.832], [7.259, 5.449, 10.921], [7.678, 6.619, 9.874], [6.85, 6.189, 6.665], [1.735, 8.789, 9.44], [0.929, 5.877, 7.889], [10.278, 2.436, 5.862], [1.732, 9.907, 12.13], [7.044, 1.832, 7.218], [9.522, 8.531, 20.911], [3.08, 3.087, 22.646], [5.518, 1.45, 19.248], [1.831, 6.579, 24.233], [5.934, 4.834, 24.656], [9.45, 1.293, 20.973], [2.799, 10.118, 20.508], [0.685, 4.83, 24.659], [1.832, 3.082, 24.232], [4.207, 1.293, 20.988], [8.33, 3.081, 22.647], [6.348, 0.981, 17.339], [1.624, 1.277, 20.733], [9.743, 8.33, 23.128], [7.082, 3.082, 24.233], [4.154, 3.066, 19.039], [2.766, 3.064, 20.526], [0.687, 8.33, 24.653], [4.494, 8.334, 23.128], [5.609, 10.083, 22.843], [4.2, 4.806, 20.965], [5.438, 4.72, 19.229], [6.998, 6.311, 18.721], [0.687, 1.332, 24.656], [8.328, 6.585, 22.646], [6.931, 1.434, 20.789], [1.526, 6.781, 18.809], [5.691, 8.084, 19.272], [3.128, 4.835, 24.605], [8.178, 6.352, 20.624], [0.357, 6.578, 22.843], [3.745, 0.17, 18.692], [1.724, 8.332, 20.788], [9.244, 8.314, 17.525], [7.97, 10.153, 20.625], [6.313, 10.028, 19.399], [0.359, 3.082, 22.842], [3.078, 10.081, 22.645], [9.613, 6.43, 19.257], [9.744, 4.83, 23.13], [1.705, 4.866, 20.468], [6.891, 4.817, 20.764], [0.141, 1.413, 19.205], [2.667, 9.723, 16.018], [8.379, 1.335, 24.604], [1.83, 10.08, 24.23], [0.244, 8.226, 19.308], [8.88, 0.066, 18.79], [9.421, 4.737, 21.105], [9.744, 1.332, 23.129], [5.936, 1.332, 24.658], [7.08, 6.583, 24.232], [8.145, 3.123, 20.503], [3.129, 8.332, 24.603], [2.835, 6.588, 20.446], [3.128, 1.334, 24.598], [4.27, 8.477, 20.817], [8.376, 4.833, 24.601], [4.494, 4.833, 23.129], [9.505, 3.128, 18.971], [8.379, 8.332, 24.605], [8.328, 10.084, 22.647], [0.551, 4.798, 18.646], [5.608, 3.082, 22.844], [3.079, 6.582, 22.646], [5.937, 8.335, 24.655], [5.048, 4.685, 17.169], [0.355, 10.081, 22.843], [6.726, 3.124, 18.94], [4.496, 1.332, 23.127], [7.082, 10.082, 24.234], [5.608, 6.584, 22.841], [9.685, 5.23, 17.084], [8.157, 10.335, 15.69], [0.633, 1.107, 17.119], [2.414, 0.512, 17.223], [7.067, 8.103, 20.691], [8.229, 2.992, 16.278], [4.961, 6.885, 15.351], [3.456, 3.93, 16.504], [1.954, 4.754, 17.206], [3.484, 4.572, 14.859], [4.139, 2.651, 13.136], [1.492, 2.902, 18.908], [7.599, 6.402, 15.757], [1.294, 9.987, 18.879], [6.398, 8.517, 17.344], [0.08, 9.037, 15.283], [8.411, 6.581, 17.318], [5.194, 0.362, 14.813], [7.576, 10.039, 17.345], [4.346, 6.558, 19.059]]}, "structure_after_r2SCAN": {"cell_angstrom": [10.5, 10.5, 30.0], "elements": "Si O Si O Si O Si Si O O O Si O Si O O O Si O O O O Si O Si O O O O Si O O O O O O Si Si Si Si Si O O O O O Si O O O O O O O O O Si O O O Si Si O O O Si O Si O O Si Si O O Hf Hf O O Hf O Hf O O O O Hf Hf O Hf O Hf O O Hf O O O O O Hf O Hf O O O O Hf O O O O Hf O O Hf O O Hf Hf O O Hf O Hf Hf O Hf O O O Hf O O O Hf O O O O O O Hf Hf O O O O Ta O Rb Rb Ta O O O O O O O Rb Ta Rb Ta O", "tags": "01010000111111011111110110011001001011101000011110000010000101001101001012122112212112211222111221112121111122121111221112221212122122122212122211111111111111111111", "positions_angstrom": [[3.743, 9.258, 7.439], [3.523, 1.806, 10.806], [0.996, 9.025, 6.597], [1.622, 3.051, 12.014], [5.669, 6.847, 7.605], [3.729, 0.395, 7.652], [1.188, 6.043, 6.278], [9.689, 3.949, 6.046], [8.434, 9.308, 12.889], [2.098, 8.362, 12.552], [8.506, 4.111, 12.718], [8.716, 1.285, 9.508], [1.203, 7.499, 10.254], [1.541, 4.345, 10.993], [6.398, 7.084, 9.03], [7.814, 6.724, 13.197], [4.916, 4.007, 10.989], [7.399, 5.306, 12.572], [0.182, 4.578, 10.134], [9.003, 0.09, 10.583], [5.997, 4.776, 13.208], [3.259, 1.82, 17.201], [3.985, 4.706, 6.399], [8.86, 1.466, 12.846], [2.905, 2.052, 12.286], [5.349, 4.508, 5.473], [6.988, 3.467, 7.307], [8.638, 2.601, 10.478], [2.627, 0.564, 12.865], [10.188, 5.199, 8.712], [9.614, 4.097, 7.674], [0.251, 10.238, 12.615], [8.946, 6.193, 8.997], [3.477, 3.138, 6.638], [1.777, 5.658, 11.941], [4.702, 2.614, 8.719], [5.354, 3.487, 12.462], [8.67, 7.802, 12.354], [3.965, 3.152, 10.018], [4.295, 1.884, 7.335], [8.162, 2.678, 12.042], [2.595, 9.152, 6.29], [4.532, 5.652, 7.65], [8.241, 4.316, 5.341], [0.747, 9.041, 8.208], [2.653, 4.089, 9.821], [1.21, 7.166, 11.845], [8.176, 7.862, 10.815], [10.214, 7.305, 12.439], [8.18, 1.117, 6.303], [0.695, 7.567, 5.931], [9.844, 1.242, 8.312], [0.072, 10.287, 6.109], [0.232, 5.026, 5.46], [1.787, 10.015, 10.526], [2.716, 5.594, 5.874], [6.854, 4.629, 6.156], [5.634, 1.477, 6.522], [7.288, 1.22, 8.714], [6.563, 2.42, 12.226], [9.772, 1.103, 6.661], [9.234, 0.042, 12.206], [5.046, 8.304, 7.102], [3.22, 8.6, 8.832], [7.251, 5.476, 10.953], [7.682, 6.627, 9.901], [6.85, 6.189, 6.665], [1.734, 8.795, 9.456], [0.929, 5.877, 7.889], [10.278, 2.436, 5.862], [1.742, 9.911, 12.147], [7.044, 1.832, 7.218], [9.408, 8.483, 21.589], [2.967, 3.038, 23.345], [5.398, 1.388, 19.977], [1.719, 6.53, 24.932], [5.822, 4.784, 25.355], [9.334, 1.238, 21.655], [2.677, 10.055, 21.23], [0.572, 4.781, 25.358], [1.719, 3.032, 24.932], [4.085, 1.248, 21.672], [8.217, 3.032, 23.346], [6.193, 0.94, 18.041], [1.506, 1.224, 21.418], [9.63, 8.28, 23.827], [6.969, 3.032, 24.932], [4.022, 3.021, 19.705], [2.647, 3.01, 21.223], [0.574, 8.281, 25.352], [4.381, 8.284, 23.827], [5.496, 10.034, 23.542], [4.08, 4.744, 21.654], [5.334, 4.672, 19.942], [6.908, 6.272, 19.375], [0.574, 1.283, 25.354], [8.216, 6.535, 23.345], [6.812, 1.374, 21.503], [1.443, 6.724, 19.491], [5.574, 8.044, 19.982], [3.015, 4.786, 25.304], [8.083, 6.304, 21.313], [0.245, 6.529, 23.542], [3.629, 0.046, 19.406], [1.601, 8.263, 21.486], [9.162, 8.291, 18.158], [7.862, 10.098, 21.324], [6.216, 9.976, 20.087], [0.247, 3.033, 23.541], [2.965, 10.032, 23.344], [9.51, 6.399, 19.917], [9.632, 4.78, 23.828], [1.594, 4.815, 21.142], [6.779, 4.787, 21.454], [0.02, 1.376, 19.903], [2.5, 9.627, 16.672], [8.266, 1.286, 25.303], [1.718, 10.031, 24.929], [0.149, 8.159, 20.008], [8.737, 0.039, 19.454], [9.308, 4.696, 21.789], [9.632, 1.283, 23.828], [5.823, 1.282, 25.357], [6.967, 6.533, 24.93], [8.03, 3.073, 21.216], [3.016, 8.282, 25.302], [2.735, 6.531, 21.15], [3.015, 1.284, 25.297], [4.154, 8.422, 21.515], [8.263, 4.784, 25.3], [4.381, 4.784, 23.828], [9.389, 3.083, 19.667], [8.266, 8.283, 25.304], [8.215, 10.034, 23.346], [0.47, 4.756, 19.311], [5.495, 3.033, 23.543], [2.966, 6.533, 23.345], [5.824, 8.285, 25.354], [4.984, 4.588, 17.879], [0.243, 10.032, 23.542], [6.605, 3.058, 19.663], [4.383, 1.282, 23.826], [6.969, 10.033, 24.933], [5.495, 6.535, 23.54], [9.577, 5.189, 17.76], [7.939, 10.321, 16.338], [0.511, 1.022, 17.807], [2.265, 0.355, 17.953], [6.945, 8.039, 21.387], [8.004, 2.993, 17.113], [4.854, 6.758, 16.17], [3.389, 3.767, 17.288], [1.878, 4.696, 17.852], [3.526, 4.203, 15.576], [4.095, 2.742, 13.16], [1.38, 2.855, 19.587], [7.568, 6.434, 16.365], [1.172, 9.927, 19.581], [6.271, 8.482, 18.031], [-0.154, 9.23, 15.803], [8.324, 6.568, 17.974], [4.996, 0.442, 15.56], [7.428, 10.007, 18.029], [4.249, 6.502, 19.759]]}, "run_times": ["melt and quench of 2 cells with the learned potential PET-MAD, 64 runs (164 atoms): 2,657 to 6,683 s each on 4 vCPUs (AMD EPYC, Intel Xeon).", "r²SCAN relaxation, 128 runs (164 atoms): 102 to 1,099 s each on 16 vCPUs (AMD EPYC, Intel Xeon).", "HSE06 single point, 4 runs (164 atoms): 450 to 1,037 s each on 16 vCPUs (AMD EPYC, Intel Xeon)."]}